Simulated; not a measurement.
{"formula": "Cd5ZnBr12", "space_group": "C2/m", "property": "effective masses", "method": {"name": "r²SCAN+rVV10 without spin–orbit coupling or phonons, as the bare bands' conductivity masses, averaged over each edge's carriers at 300 K", "program": "The DFT code and BoltzTraP2 26.3.1", "known_error": "We have no test on bands as narrow as its holes', whose masses depend strongly on the functional, and whose real carriers often hop as small polarons, while in our tests the electrons' masses of 12 semiconductors were 8% off HSE06's."}, "notes": ["The layers lie in the ab plane.", "A carrier's mass is the harmonic mean over directions.", "The distance to the next band is the least at one k-point, among the states within 0.1 eV of the edge.", "The calculated cell is nearly 3 copies of a smaller one. That folds the bands, so the next band can be the same one, brought from another wavevector.", "The remaining notes are on the crystal's structure and ground state.", "The gap of a halide in r²SCAN+rVV10 is typically 25 to 35% too narrow, by our tests."], "structure": {"cell": {"a": 6.823, "b": 11.818, "c": 12.752, "beta": 100.27}, "sites": [["Cd", "2a", 0, 0, 0], ["Cd", "4g", 0, 0.3329, 0], ["Cd", "4h", 0, 0.1667, 0.5], ["Zn", "2d", 0, 0.5, 0.5], ["Br", "4i", 0.2235, 0, 0.6208], ["Br", "4i", 0.3749, 0, 0.1256], ["Br", "8j", 0.1986, 0.3416, 0.6207], ["Br", "8j", 0.1243, 0.1668, 0.8731]], "relaxed_in": "r²SCAN+rVV10", "starting_structure": "a calculated one from the Alexandria database"}, "values": {"electron_mass_mₑ": 0.29, "electron_masses_by_direction_mₑ": {"along a": 0.28, "along b": 0.28, "normal to the ab plane": 0.31}, "electron_mass_within_layers_mₑ": 0.28, "electron_density_of_states_mass_mₑ": 0.28, "effective_density_of_conduction_states_at_300_K_per_cm3": 3.8e+18, "distance_to_the_next_conduction_band_eV": 0.97, "hole_mass_mₑ": 3.2, "hole_masses_by_direction_mₑ": {"along b": 2.7, "at 3° from a": 2.7, "at 3° from the normal to the ab plane": 4.9}, "hole_mass_within_layers_mₑ": 2.7, "hole_density_of_states_mass_mₑ": 9.8, "effective_density_of_valence_states_at_300_K_per_cm3": 7.7e+20, "distance_to_the_next_valence_band_eV": 0.0}, "ground_state": {"method": "r²SCAN+rVV10", "program": "dft", "energy_above_hull_meV_per_atom": 11, "magnetic_order": "none"}, "run_times": {"this_property": ["r²SCAN+rVV10 single point with band energies, 6 runs (18 atoms, 24 k-points): from 7 s (bands at 34 k-points) to 34 s (bands at 244 k-points) on 16 vCPUs, summing to 2.2 min.", "r²SCAN+rVV10 single point with band energies (18 atoms, 24 k-points, bands at 1 k-point): 10 s on 4 vCPUs (AMD EPYC).", "BoltzTraP2, band interpolation and Boltzmann transport (18 atoms, 13 bands, 619 irreducible k-points): 18 s on 4 vCPUs (Intel Xeon).", "Together these used 37 vCPU-minutes."]}}